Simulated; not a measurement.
{"formula": "Ce3MnGaS7", "space_group": "P6_3", "property": "band gap", "method": {"name": "HSE06, without phonons or spin–orbit coupling", "program": "dft", "known_error": "In our tests on 44 magnetic insulators of 3d metals, HSE06 missed the measured gap, mostly an edge of absorption, by 0.7 eV on average, and was usually too wide."}, "notes": ["Excitations within a partly filled d shell can absorb light far below this gap.", "The remaining notes are on the crystal's structure and ground state.", "r²SCAN leaves the 4f electron of trivalent Ce at the Fermi level, which can make an insulator a metal. A partly filled 4f shell has several states in r²SCAN, and a calculation can end in one that is up to 0.1 eV per atom above the lowest.", "r²SCAN can choose the wrong magnetic order, or give one to a crystal that really has none."], "caution": "The crystal's structure or ground state is in some doubt; see the notes after the results.", "values": {"band_gap_eV": 2.98, "gap_type": "indirect", "valence_top_at": "A", "conduction_bottom_at": "L", "least_direct_gap_eV": 3.05, "least_direct_gap_at": "L"}, "structure": {"cell": {"a": 10.128, "c": 6.079}, "sites": [["Ce", "6c", 0.1438, 0.3755, 0], ["Mn", "2a", 0, 0, 0.2903], ["Ga", "2b", "1/3", "2/3", 0.4186], ["S", "2b", "1/3", "2/3", 0.7872], ["S", "6c", 0.0923, 0.2356, 0.5495], ["S", "6c", 0.0974, 0.5788, 0.2696]], "relaxed_in": "r²SCAN", "starting_structure": "a calculated one from the Open Quantum Materials Database"}, "ground_state": {"method": "r²SCAN", "program": "dft", "energy_above_hull_meV_per_atom": 0, "band_gap_eV": 0.94, "magnetic_order": "antiferromagnetic", "kind_of_order_is_decided_in_this_method": false}, "notes_on_the_results": {"notes": ["The remaining notes are on the crystal's structure and ground state.", "The magnetic order is undecided, since the lowest states are too close to rank with confidence."]}, "run_times": {"this_property": ["HSE06 single point with band energies (24 atoms, 16 k-points, bands at 2 k-points, spin-polarised): 37 min on 16 vCPUs (AMD EPYC)."]}}